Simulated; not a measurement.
{"formula": "VO(PO4)", "space_group": "C2/c", "property": "electronic permittivity and Born charges", "method": {"name": "HSE06 perturbation theory, with the ions held, on the structure from r²SCAN", "program": "dft", "known_error": "In our tests of HSE06 on 19 crystals without moments, the electronic permittivity was typically 2% from the measured one, and at worst 35% too low."}, "notes": ["The indices and the reflectance, at normal incidence, hold well below the gap and above the vibrations, and the polarisability is by Clausius and Mossotti's relation. A single permittivity is a mean over directions, and the single index and the reflectance follow from the mean electronic permittivity. The principal indices are listed lowest first, and the birefringence is their spread.", "Tensors have x along a and y in the plane of a and b, and a Born tensor is that of the atom at its site's listed position, with a row for each direction of the field. An element's sites are numbered in the structure's order.", "The remaining notes are on the crystal's structure and ground state.", "The gap in r²SCAN is typically 20 to 30% too narrow, by our tests."], "caution": "Some of these results are doubtful; see the notes after them.", "values": {"electronic_permittivity": 6.01, "refractive_index": 2.45, "principal_refractive_indices": [2.133, 2.208, 2.935], "birefringence": 0.802, "reflectance_below_the_gap": 0.177, "electronic_polarisability_Å3_per_formula_unit": 11.7, "electronic_permittivity_tensor": [[5.74, 0, -1.57], [0, 4.55, 0], [-1.57, 0, 7.75]], "born_charges_e": [{"site": "V", "mean": 9.69, "tensor": [[9.22, 0.34, -3.98], [-2.23, 5.59, -0.34], [-3.92, -0.41, 14.26]]}, {"site": "P", "mean": 5.51, "tensor": [[5.93, 0, 1.08], [0, 5.9, 0], [0.99, 0, 4.7]]}, {"site": "O1", "mean": -4.56, "tensor": [[-3.56, 0, 4.71], [0, -0.64, 0], [4.68, 0, -9.48]]}, {"site": "O2", "mean": -2.55, "tensor": [[-1.65, 0.82, 0.58], [0.79, -3.62, -1.11], [0.57, -1.39, -2.38]]}, {"site": "O3", "mean": -2.77, "tensor": [[-4.14, -0.86, -1.48], [-1.36, -1.81, -0.69], [-1.45, -0.5, -2.36]]}]}, "structure": {"cell": {"a": 7.15, "b": 7.192, "c": 6.976, "beta": 118.98}, "sites": [["V", "4a", 0, 0, 0], ["P", "4e", 0, 0.376, 0.25], ["O", "4e", 0, 0.9404, 0.25], ["O", "8f", -0.0004, 0.2517, 0.0697], ["O", "8f", 0.1964, 0.5009, 0.3483]], "relaxed_in": "r²SCAN", "starting_structure": "a calculated one from the Materials Project"}, "ground_state": {"method": "r²SCAN", "program": "dft", "energy_above_hull_meV_per_atom": 74, "magnetic_order": "none"}, "notes_on_the_results": {"notes": ["Where the gap without exact exchange is narrow or closed, as it is here, HSE06's electronic permittivity can be far off.", "The structure's stability wasn't tested in HSE06. In r²SCAN a vibration at Γ is imaginary, at 588i cm⁻¹.", "The remaining notes are on the crystal's structure and ground state.", "The crystal lies 74 meV per atom above another structure of this formula, a measured one (COD 1526138) in space group Pnma."]}, "run_times": {"this_property": ["HSE06 single point (14 atoms, 32 k-points): 5 s on 16 vCPUs (AMD EPYC).", "HSE06 DFPT permittivity and Born charges with their ground state (14 atoms, 32 k-points, further k-points of its own for the field's response): 2.5 min on 16 vCPUs (Intel Xeon).", "Together these used 42 vCPU-minutes."]}}